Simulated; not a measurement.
{"formula": "MgGeP2", "space_group": "P-4m2", "property": "piezoelectric response", "method": {"name": "r²SCAN, from the Berry phases and stresses of strained cells, the Born charges and the vibrations at Γ, at 0 K", "program": "dft", "known_error": "In our tests of r²SCAN on three crystals like wurtzite, d₃₃ was 2 to 20% from the measured one, and a soft crystal's coefficients, or those whose electrons' and atoms' parts largely cancel, can be much further off."}, "notes": ["The coefficients are the independent ones of one domain, in Voigt's notation, with x along a and y in the plane of a and b. e is for a held strain, and d for a free crystal. Both change sign in the inverted crystal."], "caution": "Some of these results are doubtful; see the notes after them.", "values": {"largest_longitudinal_e_C_per_m2": 0.1, "largest_longitudinal_d_pC_per_N": 1.1, "largest_shear_d_pC_per_N": 1.9, "size_of_hydrostatic_d_pC_per_N": 0.0, "largest_longitudinal_g_mV_m_per_N": 10.9, "largest_thickness_coupling_k2_percent": 0.1, "largest_shear_thickness_coupling_k2_percent": 0.2, "largest_clamped_film_e31f_C_per_m2": 0.11, "largest_harvesting_figure_GPa": 0.12, "e_C_per_m2": {"e15": -0.08, "e31": -0.11}, "d_pC_per_N": {"d15": -1.9, "d31": -0.9}, "elastic_constants_GPa": {"C11": 136, "C12": 19.9, "C13": 51.7, "C33": 129, "C44": 39.5, "C66": 15.1}}, "structure": {"cell": {"a": 3.85, "c": 5.927}, "sites": [["Mg", "1a", 0, 0, 0], ["Ge", "1c", 0.5, 0.5, 0.5], ["P", "2g", 0, 0.5, 0.2693]], "relaxed_in": "r²SCAN", "starting_structure": "a calculated one from the Materials Project"}, "ground_state": {"method": "r²SCAN", "program": "dft", "energy_above_hull_meV_per_atom": 72, "magnetic_order": "none"}, "notes_on_the_results": {"notes": ["The longitudinal e is largest in size along (x, y, z) = (0.82, 0.00, 0.58), at −0.10 C/m². Of that, +0.68 comes from the electrons with the atoms held, and −0.78 from the atoms' shifts.", "A plate's most nearly longitudinal thickness vibration has a coupling k² of up to 0.1%, with the plate's normal along (x, y, z) = (0.80, 0.00, 0.59). Along it, the static permittivity with the cell held is 11.2, and the stiffness against stretching is 133 GPa. A shear thickness vibration's k² is up to 0.2%, with the normal along (x, y, z) = (0.47, 0.47, 0.75). Its motion is along (x, y, z) = (0.71, −0.71, 0.00), with an e of 0.09 C/m² in size and a stiffness at zero field of 47.7 GPa. The static permittivity along that normal is 11.0.", "In a film that its substrate holds in the plane, the transverse coefficient e₃₁,f, which is the charge on its faces for a stretch in the plane, is up to 0.11 C/m² in size, with the film's normal along c. With that normal, e₃₁,f is −0.11 C/m² for a stretch along (x, y, z) = (1.00, 0.00, 0.00), against +0.11 for one across that. Of the −0.11, +0.48 comes from the electrons with the atoms held, and −0.59 from the atoms' shifts, to which the vibration at 391 cm⁻¹ (58% P, 24% Mg and 18% Ge, by kinetic energy) gives −0.57. The harvesting figure e₃₁,f²/ε is up to 0.12 GPa, with the normal along c, where the film's relative permittivity is 10.5.", "In size, the largest longitudinal d is 1.1 pC/N, along (x, y, z) = (0.82, 0.00, 0.58). The largest voltage coefficient g of a plate with electrodes on its faces, which is d over the free crystal's permittivity, both along its normal, is 10.9 mV m/N, along (x, y, z) = (0.81, 0.00, 0.59). The largest shear coefficient of any cut is 1.9 pC/N in size, with the field along a, and the shear in a plane that contains the field. The crystal isn't polar, so an equal pressure on all sides gives no polarisation.", "The electrons' and the atoms' parts largely cancel, so e and the figures that follow from it are rough.", "The remaining notes are on the crystal's structure and ground state.", "Another structure of this formula, one from the Materials Project in space group I-42d, lies 68 meV per atom below the crystal.", "At its size, the gap in r²SCAN is typically 20 to 40% too narrow, by our tests, and can be under half the real one."]}, "run_times": {"this_property": ["r²SCAN DFPT Γ-point phonons, permittivity and Born charges with their ground state (4 atoms, 400 k-points, further k-points of its own for the field's response): 35 s on 16 vCPUs (AMD EPYC).", "r²SCAN single point with Berry-phase polarisation, 5 runs (4 atoms, 1,152 k-points): 10 to 23 s each on 4 vCPUs (AMD EPYC), summing to 82 s.", "Together these used 15 vCPU-minutes."]}}